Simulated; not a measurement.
{"formula": "TiCoPtZn", "space_group": "F-43m", "property": "Bader charges", "method": {"name": "r²SCAN, with Bader's analysis of the density", "program": "our DFT code", "known_error": "In our tests on over 100 crystals, our DFT code's and VASP's mean charges of an element differed by 0.01 e in the median, and by about 0.3 e at most, in perchlorates, where our DFT code's match a calculation with all the electrons."}, "notes": ["A Bader charge is not an oxidation state: in a salt it's usually smaller, and in an alloy it also counts how the atoms share the space.", "Our own script averages the atoms' charges, and gives any maximum of the density on a bond between two like atoms of a non-metal or metalloid to those atoms.", "Electrons between the atoms, as in an electride, count as an atom's unless the density has a maximum there.", "The values leave out spin–orbit coupling.", "The remaining notes are on the crystal's structure and ground state.", "r²SCAN can give a metal moments that are too large, or that the real one lacks, and can choose the wrong order."], "caution": "The crystal's structure or ground state is in some doubt; see the notes after the results.", "values": {"mean_charges_e": {"Ti": 1.52, "Co": -0.19, "Pt": -1.6, "Zn": 0.28}, "mean_basin_volumes_Å3": {"Ti": 9.2, "Co": 13.2, "Pt": 21.2, "Zn": 11.4}}, "structure": {"cell": {"a": 6.035}, "sites": [["Ti", "4a", 0, 0, 0], ["Co", "4c", 0.25, 0.25, 0.25], ["Pt", "4d", 0.75, 0.75, 0.75], ["Zn", "4b", 0.5, 0.5, 0.5]], "relaxed_in": "r²SCAN", "starting_structure": "a calculated one from the Alexandria database"}, "ground_state": {"method": "r²SCAN", "program": "our DFT code", "energy_above_hull_meV_per_atom": 0, "magnetic_order": "antiferromagnetic"}, "notes_on_the_results": {"notes": ["The remaining notes are on the crystal's structure and ground state.", "The crystal's relaxation moved far from the starting structure.", "The crystal's relaxation began in space group I-4m2 with 4 atoms in the primitive cell, and ended within 0.03 Å of the higher symmetry of space group F-43m."]}, "run_times": {"this_property": ["Our DFT code, r²SCAN single point with Bader charges (8 atoms, 768 k-points, spin-polarised): 2.6 min on 4 vCPUs (AMD EPYC)."]}}